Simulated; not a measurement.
{"formula": "In2O3", "space_group": "Ia-3", "property": "the elastic constants, and the bulk, shear and Young's moduli", "method": {"name": "small strains, starting from the crystal as relaxed in PBEsol", "program": "our DFT code", "run_in": "PBEsol", "as_run": ["Our DFT code strained the relaxed crystal, in PBEsol."], "in_general": "The cell is strained slightly along each independent direction, its atoms are relaxed, and the elastic constants are read from the stresses, in the ground state's own method and magnetic order. The moduli are Hill's means for a dense polycrystal at 0 K. They say how a perfect crystal gives at first, and nothing of when it yields or breaks. Our DFT code, VASP or ABINIT gives the forces and stresses, and our own scripts fit the constants to them. Outside our DFT code they also relax the atoms, and they correct VASP's stress for its cutoff."}, "notes": ["Our DFT code strained the relaxed crystal, in PBEsol."], "values": {"bulk_modulus_in_GPa": 159, "shear_modulus_in_GPa": 60, "Young's_modulus_in_GPa": 160}, "structure": {"cell": {"a": 10.162}, "sites": [["In", "8a", 0, 0, 0], ["In", "24d", 0.284, 0, 0.25], ["O", "48e", 0.0955, 0.14, 0.6321]], "relaxed_in": "PBEsol", "starting_structure": "a measured one from the Crystallography Open Database"}, "notes_on_the_results": {"notes": ["Elastic constants in GPa (atoms relaxed under strains of about 1%): C₁₁ = 239, C₁₂ = 120, C₄₄ = 60.2.", "A polycrystal, by Hill's mean: bulk modulus 159 GPa, shear modulus 60.0 GPa, Young's modulus 160 GPa, Poisson's ratio 0.33."]}, "run_times": {"this_calculation": ["Our DFT code, PBEsol relaxation in a fixed cell for the elastic constants, 3 runs (40 atoms, 32 k-points): from 11 s (3 steps) to 33 s (4 steps) on 16 vCPUs (AMD EPYC), summing to 71 s."]}}